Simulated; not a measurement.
{"formula": "PdS", "space_group": "P4_2/m", "property": "surface energy and band edges", "of": {"face": "(1 2 1)", "termination": "S, with S at 0.19 Å and Pd at 0.45 Å beneath it as cut"}, "method": {"name": "r²SCAN on a slab, with HSE06 for the band edges that are marked so", "program": "dft", "known_error": "In our tests on ten faces, ionisation energies were on average 0.4 eV off in HSE06 and 0.8 in r²SCAN, and up to 1.1 and 1.7 too low (MgO), and seven faces' affinities 0.3 and 0.4 eV off on average, and up to 0.9 and 1.2; the surface energy is untested."}, "notes": ["The cut breaks 9.5 Pd–S (2.33 to 2.36 Å) bonds per nm², for the two new faces together.", "The slab is bare and stoichiometric. A learned potential (PET-OMat) chose its cut and starting positions, from which r²SCAN relaxed it, with its middle held. A reconstruction may have been missed."], "caution": "The crystal's structure or ground state is in some doubt; see the notes after the results.", "structure": {"cell": {"a": 6.474, "c": 6.636}, "sites": [["Pd", "2c", 0, 0.5, 0], ["Pd", "2e", 0, 0, 0.25], ["Pd", "4j", 0.468, 0.2574, 0], ["S", "8k", 0.193, 0.308, 0.2287]], "relaxed_in": "r²SCAN", "starting_structure": "a measured one from the Crystallography Open Database", "slab": {"atoms": 96, "thickness_A": 15.9, "surface_cell": {"a": 9.27, "b": 11.31, "gamma": 88.8}}}, "values": {"surface_energy_J_per_m2": 0.88, "ionisation_energy_eV": 5.89, "electron_affinity_eV": 5.72, "ionisation_energy_hse06_eV": 6.36, "electron_affinity_hse06_eV": 5.51, "gap_at_face_eV": 0.17, "tensile_surface_stress_averaged_over_directions_N_per_m": 0.7, "outer_atoms_move_out_from_slab_middle_A": {"S": -0.09}}, "ground_state": {"method": "r²SCAN", "program": "dft", "energy_above_hull_meV_per_atom": 0, "magnetic_order": "none"}, "notes_on_the_results": {"notes": ["The remaining notes are on the crystal's structure and ground state.", "In r²SCAN, a gap as narrow as this crystal's is often half the real one, or less."]}, "run_times": {"this_property": ["The learned potential PET-OMat, first guess at the structure, which DFT may not use (16 atoms): 13 s on 4 vCPUs (AMD EPYC).", "The learned potential PET-OMat, screening and relaxations of candidate slabs, 4 runs: from 76 s (at most 128 atoms, 1 face) to 8.9 min (at most 128 atoms, 13 faces) on 16 vCPUs, summing to 15 min.", "r²SCAN relaxation in a fixed cell, 7 runs (cell with vacuum): from 2.0 min (32 atoms, 16 k-points, 4 steps) to 14 min (96 atoms, 6 k-points, 6 steps) on 16 vCPUs, summing to 41 min.", "r²SCAN single point, 15 runs: from 23 s (48 atoms, 6 k-points, cell with vacuum) to 8.0 min (80 atoms, 20 k-points, cell with vacuum) on 16 vCPUs, summing to 37 min.", "r²SCAN single point, 2 runs (16 atoms): 23 s (150 k-points) and 30 s (160 k-points) on 4 vCPUs (AMD EPYC).", "r²SCAN single point with band energies, 2 runs (cell with vacuum): 7.3 min (80 atoms, 20 k-points, bands at 17 k-points) and 10 min (96 atoms, 12 k-points, bands at 14 k-points) on 16 vCPUs (AMD EPYC).", "r²SCAN single point with band energies, 2 runs (16 atoms, bands at 1 k-point): 10 s (54 k-points) and 15 s (5×5×5 k-mesh) on 4 vCPUs (AMD EPYC).", "HSE06 single point with band energies (16 atoms, 54 k-points, bands at 4 k-points): 1.7 min on 16 vCPUs (Intel Xeon).", "HSE06 single point, 3 runs: from 50 s (16 atoms, 54 k-points) to 2.0 h (48 atoms, 6 k-points, cell with vacuum) on 16 vCPUs (AMD EPYC), summing to 2.3 h.", "HSE06 single point (64 atoms, 4 k-points, cell with vacuum): 2.1 h on 32 vCPUs (AMD EPYC).", "Together these used 134 vCPU-hours.", "These runs were for 4 cuts of its faces together."]}}